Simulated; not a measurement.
{"formula": "HfTi2N2", "space_group": "Immm", "property": "surface energy and work function", "of": {"face": "(0 1 1)", "termination": "Ti, with N at 0.55 Å beneath it as cut"}, "method": {"name": "r²SCAN on a slab", "program": "dft", "known_error": "In our r²SCAN tests, work functions were 0.2 eV too low on average and up to 0.7 (37 faces of 16 crystals), and five elements' mean surface energies within 21% of measurement; compounds' are untested."}, "notes": ["The surface stress is rough: in our test on one face of a metal, it went from 0.8 to 1.9 N/m with the mesh and the thickness.", "The cut breaks 24.6 Hf–Ti (3.15 Å), 12.3 Ti–N (2.07 Å) and 12.3 Ti–Ti (2.83 Å) bonds per nm², for the two new faces together.", "The slab is bare and stoichiometric. A learned potential (PET-OMat) chose its cut and starting positions, from which r²SCAN relaxed it. A reconstruction may have been missed, and no other thickness was tried.", "The values leave out spin–orbit coupling."], "structure": {"cell": {"a": 3.118, "b": 4.107, "c": 9.609}, "sites": [["Hf", "2a", 0, 0, 0], ["Ti", "4i", 0, 0, 0.3113], ["N", "4j", 0.5, 0, 0.165]], "relaxed_in": "r²SCAN", "starting_structure": "a calculated one from the Alexandria database", "slab": {"atoms": 20, "thickness_A": 15.1, "surface_cell": {"a": 3.12, "b": 5.45, "gamma": 73.4}}}, "values": {"surface_energy_J_per_m2": 2.32, "work_function_eV": 3.67, "tensile_surface_stress_averaged_over_directions_N_per_m": 2.8, "outer_atoms_move_out_from_slab_middle_A": {"Ti": -0.11}}, "ground_state": {"method": "r²SCAN", "program": "dft", "energy_above_hull_meV_per_atom": 0, "magnetic_order": "none"}, "run_times": {"this_property": ["The learned potential PET-OMat, first guess at the structure, which DFT may not use (5 atoms): 11 s on 4 vCPUs (AMD EPYC).", "The learned potential PET-OMat, screening and relaxations of candidate slabs, 3 runs (at most 112 atoms): from 38 s (1 face) to 1.9 min (14 faces) on 16 vCPUs (AMD EPYC), summing to 3.4 min.", "r²SCAN relaxation in a fixed cell, 3 runs (cell with vacuum): from 38 s (20 atoms, 84 k-points, 7 steps) to 48 s (30 atoms, 81 k-points, 5 steps) on 16 vCPUs (AMD EPYC), summing to 2.1 min.", "r²SCAN single point, 4 runs: from 19 s (10 atoms, 1,764 k-points) to 57 s (30 atoms, 112 k-points, cell with vacuum) on 16 vCPUs (AMD EPYC), summing to 2.6 min.", "r²SCAN single point, 2 runs (5 atoms): 79 s (3,240 k-points) and 82 s (3,360 k-points) on 4 vCPUs (AMD EPYC).", "Together these used 2.3 vCPU-hours.", "These runs were for 3 cuts of its faces together."]}}